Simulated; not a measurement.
{"formula": "PuP2O7", "space_group": "Pa-3", "property": "a calculation that gave no result", "of": {"calculation": "small strains"}, "method": {"name": "small strains, for the crystal as relaxed in r²SCAN", "program": "The DFT code for the ground state"}, "notes": ["The remaining notes are on the crystal's structure and ground state.", "A partly filled 5f shell has several states in r²SCAN, and a calculation can end in one that is up to 0.1 eV per atom above the lowest, with another gap and another ranking of the magnetic orders.", "r²SCAN puts the filled 5f levels of plutonium too high and the empty ones too low, so the real gap may be much wider than r²SCAN's, as it was by 1.5 to 2 eV in our tests of three dioxides.", "r²SCAN can choose the wrong magnetic order, or give one to a crystal that really has none."], "caution": "The crystal's structure or ground state is in some doubt; see the notes after the results.", "structure": {"cell": {"a": 8.802}, "sites": [["Pu", "4a", 0, 0, 0], ["P", "8c", 0.3967, 0.3967, 0.3967], ["O", "4b", 0.5, 0.5, 0.5], ["O", "24d", 0.0548, 0.734, 0.4248]], "relaxed_in": "r²SCAN", "starting_structure": "a guess, made by putting other elements into another crystal's structure, and relaxing or resizing it with learned potentials"}, "ground_state": {"method": "r²SCAN", "program": "dft", "energy_above_hull_meV_per_atom": 12, "magnetic_order": "ferromagnetic", "kind_of_order_is_decided_in_this_method": false}, "notes_on_the_results": {"notes": ["A strained cell's calculation didn't finish.", "The remaining notes are on the crystal's structure and ground state.", "The crystal lies 12 meV per atom above another structure of this formula, one built by analogy with a form of UP₂O₇, in space group P2_12_12_1.", "The ground state's moments on plutonium are the spins alone, without the orbital moments that spin–orbit coupling brings. The real moments on plutonium, and their order, may be quite different, or they may vanish.", "A distortion to a lower symmetry strains the crystal by up to 0.4% and shifts atoms by up to 0.02 Å, which is averaged out in the structure that is given."]}, "run_times": {"this_calculation": ["r²SCAN relaxation in a fixed cell for the elastic constants, with its SCF unconverged, 2 runs (80 atoms, 18 k-points, spin-polarised): 14 to 22 min each on 16 vCPUs.", "r²SCAN relaxation in a fixed cell for the elastic constants (80 atoms, 18 k-points, spin-polarised, 11 steps): 2.1 h on 32 vCPUs (Intel Xeon).", "r²SCAN relaxation in a fixed cell for the elastic constants, unfinished (80 atoms, 18 k-points, spin-polarised): 5.0 h on 32 vCPUs (Intel Xeon).", "Together these used 236 vCPU-hours."]}}